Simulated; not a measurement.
{"formula": "Hf2Zr7Rh2", "space_group": "C2/m", "property": "magnetic ground state among collinear orders", "method": {"name": "r²SCAN", "program": "dft", "known_error": "On metals with no moment on V to Ni or in an f shell in our tests, it told rightly whether a magnet has a net moment or is an antiferromagnet in 4 of 7, gave moments to 7 of 18 that have no magnetic order, and made weak magnets' moments several times too large. Its competing phases and elements may have used any of our builds. Put on one zero, their energies agreed within 0.13 meV per atom in nine of ten, but about one magnetic run in fifty ended in another state."}, "notes": ["The moments are spins alone, and a site's is that within a sphere whose radius is about 0.4 of its atom's shortest bond.", "A label such as Zr1 counts that element's sites, in the structure's order.", "The values with spin–orbit coupling rest on a further run, with no atom moved and the spins started along c. All the others leave it out.", "The polarisation is averaged over about 0.1 eV."], "caution": "Some of these results are doubtful; see the notes after them.", "values": {"magnetic_order": "ferromagnetic", "kind_of_order_is_decided_in_this_method": false, "net_moment_μB_per_formula_unit": 0.06, "magnetisation_T": 0.003, "site_moments_μB": {"Zr1": 0.08}, "spin_polarisation_at_fermi_level_percent": 1, "with_spin_orbit": {"net_spin_moment_μB_per_formula_unit": 0.11}, "without_it_on_the_same_k_points": {"net_spin_moment_μB_per_formula_unit": 0.12}, "list_of_orders": [{"order": "parallel spins", "energy_meV_per_magnetic_atom": 0}, {"order": "no moments", "energy_meV_per_magnetic_atom": 0.3}]}, "structure": {"cell": {"a": 5.6, "b": 8.735, "c": 10.044, "beta": 105.35}, "sites": [["Hf", "4g", 0, 0.2845, 0], ["Zr", "2c", 0, 0, 0.5], ["Zr", "4i", 0.139, 0, 0.7928], ["Zr", "8j", 0.0799, 0.3296, 0.6672], ["Rh", "4i", 0.2444, 0, 0.083]], "relaxed_in": "r²SCAN", "starting_structure": "a calculated one from the Alexandria database"}, "ground_state": {"method": "r²SCAN", "program": "dft", "energy_above_hull_meV_per_atom": 116}, "notes_on_the_results": {"notes": ["By their coarse meshes of k-points, the list's energies can be several meV off.", "The magnetic order is undecided, since the lowest states are too close to rank with confidence. The values are for one of them. DFT often gives a metal weak moments that the real one lacks, so this one's may not be real.", "This is the lowest state found from 11 collinear starts. The list's distances and energies, per magnetic atom, are from rougher runs with fewer k-points, on the structure relaxed from parallel spins. With the full k-points, and relaxed only where that promised a gain, the best other state lies 0.3 meV per magnetic atom higher. The atoms that count as magnetic here are 1/7 of the Zr."]}}